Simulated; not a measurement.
{"formula": "Mg4GeSe6", "space_group": "Cc", "property": "Bader charges", "method": {"name": "r²SCAN+rVV10, with Bader's analysis of the density", "program": "our DFT code", "known_error": "In our tests on over 100 crystals, our DFT code's and VASP's mean charges of an element differed by 0.01 e in the median, and by about 0.3 e at most, in perchlorates, where our DFT code's match a calculation with all the electrons."}, "notes": ["Sites are numbered by element in the order of the structure's list, and are given only where an element's atoms differ by 0.05 e or more.", "A Bader charge is not an oxidation state: in a salt it's usually smaller, and in an alloy it also counts how the atoms share the space.", "Our own script averages the atoms' charges, and gives any maximum of the density on a bond between two like atoms of a non-metal or metalloid to those atoms.", "The remaining notes are on the crystal's structure and ground state.", "The gap in r²SCAN+rVV10 is typically 20 to 30% too narrow, by our tests."], "structure": {"cell": {"a": 12.743, "b": 7.24, "c": 12.753, "beta": 110.14}, "sites": [["Mg", "4a", 0, 0.0903, 0], ["Mg", "4a", 0.135, 0.3245, 0.3515], ["Mg", "4a", 0.3235, 0.3864, 0.6931], ["Mg", "4a", 0.3465, 0.1138, 0.0046], ["Ge", "4a", 0.0702, 0.2198, 0.752], ["Se", "4a", 0.1197, 0.4801, 0.6715], ["Se", "4a", 0.1408, 0.0483, 0.2045], ["Se", "4a", 0.147, 0.2813, 0.9437], ["Se", "4a", 0.3234, 0.2403, 0.5078], ["Se", "4a", 0.3768, 0.2638, 0.1991], ["Se", "4a", 0.4527, 0.2785, 0.889]], "relaxed_in": "r²SCAN+rVV10", "starting_structure": "a calculated one from the Alexandria database"}, "values": {"mean_charges_e": {"Mg": 1.66, "Ge": 1.05, "Se": -1.28}, "charges_of_unlike_sites_e": {"Se1": -1.12, "Se2": -1.06, "Se3": -1.15, "Se4": -1.64, "Se5": -1.09, "Se6": -1.63}, "mean_basin_volumes_Å3": {"Mg": 7.0, "Ge": 14.3, "Se": 39.0}}, "ground_state": {"method": "r²SCAN+rVV10", "program": "our DFT code", "energy_above_hull_meV_per_atom": 49, "magnetic_order": "none"}, "run_times": {"this_property": ["Our DFT code, r²SCAN+rVV10 single point with Bader charges (22 atoms, 72 k-points): 34 s on 16 vCPUs (AMD EPYC)."]}}